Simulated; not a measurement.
{"formula": "TaI2Br5", "space_group": "I4mm", "property": "band gap", "method": {"name": "HSE06, without phonons or spin–orbit coupling", "program": "dft", "known_error": "In our tests HSE06 closed several narrow gaps, of up to 0.3 eV, and an optical one of 0.75 eV. A zero can also be false where the real crystal has a lower symmetry."}, "notes": ["The calculation keeps the crystal's symmetry, so it could miss a gap that needs orbitals or charges to order, or atoms to pair.", "The remaining notes are on the crystal's structure and ground state.", "Without a U, r²SCAN+rVV10 can turn an insulating oxide or halide with moments into a metal.", "r²SCAN+rVV10 can give a metal moments that are too large, or that the real one lacks, and can choose the wrong order."], "caution": "Some of these results are doubtful; see the notes after them.", "values": {"band_gap_eV": 0.0}, "structure": {"cell": {"a": 10.091, "c": 5.916}, "sites": [["Ta", "2a", 0, 0, 0], ["I", "4b", 0, 0.5, 0.1735], ["Br", "2a", 0, 0, 0.4012], ["Br", "8c", 0.168, 0.168, 0.906]], "relaxed_in": "r²SCAN+rVV10", "starting_structure": "a calculated one from the Alexandria database"}, "ground_state": {"method": "r²SCAN+rVV10", "program": "dft", "energy_above_hull_meV_per_atom": 117, "band_gap_eV": 0.0, "band_gap_with_spin_orbit_eV": 0.0, "magnetic_order": "ferromagnetic", "kind_of_order_is_decided_in_this_method": false}, "notes_on_the_results": {"notes": ["HSE06 loses the moments that r²SCAN+rVV10 has, so its result is for a state without any.", "The remaining notes are on the crystal's structure and ground state.", "The magnetic order is undecided, since the lowest states are too close to rank with confidence."]}, "run_times": {"this_property": ["HSE06 single point with band energies (8 atoms, 45 k-points, bands at 6 k-points, spin-polarised): 28 s on 16 vCPUs (AMD EPYC).", "PBEsol+U single point (8 atoms, 3×3×3 k-mesh, spin-polarised): 4 s on 4 vCPUs (AMD EPYC).", "HSE06 single point (8 atoms, 45 k-points, spin-polarised): 16 s on 16 vCPUs (AMD EPYC).", "Together these used 12 vCPU-minutes."]}}